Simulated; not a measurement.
{"formula": "Co3RhTe8", "space_group": "C2/m", "property": "orbital make-up of the electronic states", "method": {"name": "r²SCAN+rVV10, with Löwdin's projections of the states", "program": "our DFT code", "known_error": "In our tests on 61 crystals, our DFT code and VASP agreed within 0.05 eV on a centre and 1 point on a share nine times in ten, but another choice of orbitals often changes a share by 10 to 60% of itself, and typically moves a centre by 0.1 eV, or by 0.3 for an early metal's d and 0.7 for a metal's p."}, "notes": ["Our DFT code projects the states on free atoms' orbitals, made orthogonal by Löwdin's method, and our own script averages over energy, so counts and shares are approximate.", "A shell's centre is the mean energy of the middle 80% of its filled states, over all its element's atoms, and its marks are the means around their 10% and 90% points. Its count includes its share of the bonds, so a formally empty shell has one too.", "Energies are from the Fermi level, and states are counted down to −12 eV, or −17 for Te 5s and Te 5p. A shell may have gaps between its marks, so its centre is a mean and needn't be a level. Weight in a distant band can pull a mark far out, and the centre too.", "Densities of states are of both spins, and are converged to about 5%, except beside narrow peaks and in dips. Those at the Fermi level are averaged over about 0.1 eV, so beside a steep edge they take in its tail.", "The rest of the states lies in shells that aren't named, such as most elements' outer s, or in no orbital, as between the atoms. Most metals' empty p shells aren't projected on, so their neighbours' counts and shares take in part of that weight.", "These states are calculated without spin–orbit coupling, which would split Te 5p."], "structure": {"cell": {"a": 11.036, "b": 7.579, "c": 8.584, "beta": 130.04}, "sites": [["Co", "2a", 0, 0, 0], ["Co", "4f", 0.25, 0.25, 0.5], ["Rh", "2b", 0, 0.5, 0], ["Te", "4i", 0.0482, 0, 0.3327], ["Te", "4i", 0.4495, 0, 0.6566], ["Te", "8j", 0.2083, 0.2422, 0.1724]], "relaxed_in": "r²SCAN+rVV10", "starting_structure": "a calculated one from the Alexandria database"}, "values": {"filled_shells": {"Co 3d": {"electrons_per_atom": 8.0, "centre_eV": -1.61, "lower_mark_eV": -3.5, "upper_mark_eV": -0.6}, "Rh 4d": {"electrons_per_atom": 8.4, "centre_eV": -2.74, "lower_mark_eV": -5.0, "upper_mark_eV": -1.1}, "Te 5s": {"electrons_per_atom": 1.9, "centre_eV": -11.53, "lower_mark_eV": -12.9, "upper_mark_eV": -7.6}, "Te 5p": {"electrons_per_atom": 4.1, "centre_eV": -3.34, "lower_mark_eV": -5.7, "upper_mark_eV": -0.8}}, "states_at_the_fermi_level_per_eV_per_atom": 0.44, "mean_states_per_eV_per_atom_in_ranges_from_the_fermi_level": {"−1.5 to 0 eV": 1.26, "−0.3 to 0 eV": 0.52, "0 to 0.3 eV": 0.41, "0 to 1.5 eV": 0.41}, "shares_at_the_fermi_level_percent": {"Te 5p": 61, "Co 3d": 28, "Rh 4d": 6, "Te 5s": 2, "the rest": 4}, "states_at_the_fermi_level_per_eV_per_atom_of_its_element": {"Co 3d": 0.5, "Rh 4d": 0.29, "Te 5s": 0.012, "Te 5p": 0.41}}, "ground_state": {"method": "r²SCAN+rVV10", "program": "our DFT code", "energy_above_hull_meV_per_atom": 29, "magnetic_order": "none"}, "notes_on_the_results": {"notes": ["Within 1.5 eV of the Fermi level the density of states, per eV and atom and averaged over about 0.1 eV, is highest (2.31) at −1.15 eV. It stays above half of that from −1.48 to −0.58 eV. Within 1.5 eV of the Fermi level it is lowest (0.20) at +0.75 eV."]}, "run_times": {"this_property": ["Our DFT code, r²SCAN+rVV10 single point with density of states (12 atoms, 7×7×7 k-mesh, 12×12×12 k-mesh for the density of states): 73 s on 16 vCPUs (AMD EPYC)."]}}